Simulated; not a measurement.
{"formula": "Ti5Zn2Sn", "space_group": "I4/mmm", "property": "magnetic moments under pressure", "method": {"name": "r²SCAN, from cells of slightly less and more volume with the shape and atoms relaxed, at 0 K", "program": "dft", "known_error": "In our tests of r²SCAN on three strongly magnetic metals, the net moment's fall with pressure was within 12% of the measured one in two of them, but three times too small in YFe₂, and in 29 crystals whose d ln m/d ln V was 1 or more, another meta-GGA found no magnetic order in half, and typically differed by a factor of two in the rest."}, "notes": ["The values leave out spin–orbit coupling.", "The remaining notes are on the crystal's structure and ground state.", "r²SCAN can give a metal moments that are too large, or that the real one lacks, and can choose the wrong order."], "caution": "The crystal's structure or ground state is in some doubt; see the notes after the results.", "structure": {"cell": {"a": 4.043, "c": 16.431}, "sites": [["Ti", "2a", 0, 0, 0], ["Ti", "8g", 0, 0.5, 0.1342], ["Zn", "4e", 0, 0, 0.2498], ["Sn", "2b", 0, 0, 0.5]], "relaxed_in": "r²SCAN", "starting_structure": "a calculated one from the Alexandria database"}, "values": {"log_moment_slope_with_log_volume": 1.44, "hydrostatic_bulk_modulus_GPa": 115}, "ground_state": {"method": "r²SCAN", "program": "dft", "energy_above_hull_meV_per_atom": 25, "magnetic_order": "ferrimagnetic", "kind_of_order_is_decided_in_this_method": false}, "notes_on_the_results": {"notes": ["With 2% less and more volume (steps of 0.02 in ln V), and the shape and atoms relaxed, in the same magnetic order, the pressure changes by +2.39 and −2.19 GPa, which is a bulk modulus of 115 GPa. Each 1% of volume changes a by 0.32% and c by 0.36%.", "The integral of the spin density's size, which is 0.52 μB per atom, changes by −2.87% when squeezed and by +2.89% when stretched, so d ln m/d ln V is 1.44. The net moment changes by −0.033 and +0.029 μB per formula unit.", "The remaining notes are on the crystal's structure and ground state.", "The magnetic order is undecided, since the lowest states are too close to rank with confidence."]}, "run_times": {"this_property": ["r²SCAN relaxation in a fixed cell, 7 runs (8 atoms, 675 k-points, spin-polarised): from 13 s (1 step) to 22 s (3 steps) on 16 vCPUs (AMD EPYC), summing to 1.9 min."]}}